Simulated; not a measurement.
{"formula": "BaMg9Au2", "space_group": "I4_1/amd", "property": "electric field gradients and quadrupole couplings", "method": {"name": "r²SCAN", "program": "dft", "known_error": "These runs use's own PAW data, which differ from the ground state's."}, "notes": ["The gradients are for atoms at rest. Vzz is the tensor's principal value of largest size. A coupling is the size of eQVzz/h, for the isotope's tabulated quadrupole moment Q (Stone, IAEA, INDC(NDS)-0833, 2021). A site's number counts its element's sites in the structure's order.", "Spin–orbit coupling is left out, which can move the gradients at and beside Au. In our tests it moved some heavy elements' by next to nothing, and Bi's in Bi₂Se₃ by over half."], "caution": "Some of these results are doubtful; see the notes after them.", "structure": {"origin_choice": 2, "cell": {"a": 11.986, "c": 7.77}, "sites": [["Ba", "4a", 0, 0.75, 0.125], ["Mg", "4b", 0, 0.25, 0.375], ["Mg", "32i", 0.124, 0.0499, 0.1958], ["Au", "8d", 0, 0, 0.5]], "relaxed_in": "r²SCAN", "starting_structure": "a calculated one from the Alexandria database"}, "values": {"sites": {"Ba": {"Vzz_1e21_V_per_m2": -2.23, "asymmetry": 0.0, "isotope": "137Ba", "quadrupole_coupling_size_MHz": 12.7, "highest_NQR_line_MHz": 6.35}, "Mg1": {"Vzz_1e21_V_per_m2": 0.48, "asymmetry": 0.0, "isotope": "25Mg", "quadrupole_coupling_size_MHz": 2.33, "highest_NQR_line_MHz": 0.698}, "Mg2": {"Vzz_1e21_V_per_m2": -0.93, "asymmetry": 0.85, "isotope": "25Mg", "quadrupole_coupling_size_MHz": 4.46, "highest_NQR_line_MHz": 1.21}, "Au": {"Vzz_1e21_V_per_m2": 8.72, "asymmetry": 0.84, "Vzz_axis": "towards a neighbouring Mg", "isotope": "197Au", "quadrupole_coupling_size_MHz": 115, "highest_NQR_line_MHz": 64.0}}}, "ground_state": {"method": "r²SCAN", "program": "dft", "energy_above_hull_meV_per_atom": 0, "magnetic_order": "none"}, "notes_on_the_results": {"notes": ["By Löwdin's projections in the DFT code, Au's d orbitals hold 9.81 electrons, and dxy + dx²−y² − (dxz + dyz)/2 − dz² is −0.01, with z along the axis of Vzz. These counts move charge from anions to cations, so they compare only between sites with like neighbours, and to about 0.03 electron. A positive imbalance makes Vzz more positive, but uneven p orbitals, which aren't counted, often outweigh it.", "The gradient at Au is less sure than the known error says. Those of linear gold(I) were 11 to 38% too small, and those of square-planar gold(III) up to 1.9 mm/s off, most of all where the measured one is near zero.", "At Ba, Mg1 and Mg2, a coarser mesh of k-points may change the gradient by up to a quarter, or by 0.04 × 10²¹ V/m² where it is small.", "Where the asymmetry is near 1, Vzz's sign and axis say little."]}, "run_times": {"this_property": ["r²SCAN single point with electric field gradients (24 atoms, 360 k-points): 2.1 min on 4 vCPUs (Intel Xeon).", "r²SCAN single point with electric field gradients on a coarser k-mesh as a check (24 atoms, 180 k-points): 43 s on 4 vCPUs (Intel Xeon).", "r²SCAN single point (24 atoms, 160 k-points): 19 s on 16 vCPUs (Intel Xeon).", "Together these used 16 vCPU-minutes."]}}